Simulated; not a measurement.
{"film": "amorphous InGaZnO₄ (cooled at 3 K/ps)", "defect": "one N in place of an O", "series": "N atoms in place of O in amorphous InGaZnO₄ (cooled at 3 K/ps), from site to site", "method": "Plane-wave PAW DFT in our DFT code, at the one k-point (¼, ¼, ¼) and at the film's own fixed lattice. r²SCAN found the structures, with the middle of a smooth cutoff at 330 eV in the searches and then at 540 eV. HSE06, DD-PBE0 and HISS are single points at those structures, at 510 eV. DD-PBE0 has 1/ε∞ = 0.275 of exact exchange, by the film's calculated ε∞, and HISS is a double range-separated hybrid. An even number of electrons was relaxed without spin, and then tested for a lower magnetic state in r²SCAN, but not in the hybrids. \"HSE06, relaxed\" is no single point, but has each structure converged again in HSE06. At each charge DFT relaxed starting structures about the site. Where a first round of those gave a form of the wanted sort, with an even number of electrons, a learned potential proposed more. The lowest form of that sort was taken, which needn't be the lowest in the cell. Where hops were searched, it then settled, step by step, into any lower minimum that it reaches with its charge kept, either over less than 0.2 eV or, if that minimum is no hop away, by a way no higher than its lowest hop. The film wasn't annealed about it. At −1 it's the ion N³⁻ at the chosen O's site, or within 2.5 Å of it. At 0 that N has one hole, and at +1 it's bonded to a neighbouring O, wherever the two then lie. A lone N with two holes, or one that is bonded to several O, wasn't searched. A single hole counts as trapped if two atoms have at least 0.45 of its spin in r²SCAN, by Hirshfeld's moments. r²SCAN tends to spread a hole, and to distort the film too little about it. It may find none where a hybrid would, and the hybrids' single points may bind one too weakly. That, or a missed form, would make the correlation energy U too low. A formation energy has the Fermi level at the same method's conduction edge, counts N from ½N₂ and O from ½O₂ at rest, and has Kumagai and Oba's correction for a charge's images. A level (q/q′) is the Fermi level at which those charges' lowest forms tie. Unless they say otherwise, levels are counted from the same method's conduction edge in the perfect cell, with its atoms at rest, so a positive one is in the band. The valence edge is that cell's highest filled level, and a level under it means that the holes would rather be in the band. Two charges' forms may lie at different places, and what is calculated from both then includes the energy of that move. The edges are from a 2×2×2 mesh through Γ. Electrons that spread over more than a quarter of the atoms are the band's, and give no value. Atoms' charges and spins, lengths and harmonic wavenumbers are r²SCAN's, the last with all but the defect's own atoms held. A free energy adds the ideal gases, those atoms' modes and an O₂'s spin states, less the chosen O's three modes for each O of the film that those atoms include or replace, and no other change in the film's vibrations or edges. To see whether the glass itself had relaxed, each of r²SCAN's forms was undone and relaxed, which can miss a gain. A form one hop away wasn't, and may include one. It's the end of a hop that was recorded, and others may end lower. In, Ga and Zn count as bonded to O, F or N within 2.65, 2.35 and 2.5 Å, and to Cl within 0.35 more. Two anions are bonded within 2.1 Å, or 2.3 with Cl. A metal's count of O leaves out an added O₂. Its bond to O is broken or made if it passes that length by 0.15 Å on both sides. Coordinates are in Å from the middle of the defect's anions, or from the O that has most of a lone hole, as are a form's distances to the chosen site and to other forms. The film's change leaves out any atom that is added or taken out, with its bonds.", "film's_making": "The film is modelled by 8 cubic, periodic and stoichiometric cells of 168 atoms, with no surface and no hydrogen of their own. A learned potential cooled each from a melt, at 3 K/ps from 1,900 to 700 K, at no pressure. r²SCAN relaxed the cells to zero pressure, though a cube keeps a shear stress of about 1 GPa, and aged them: it put a vacancy (neutral, and +2) or a proton at each O, or a hydride beside each metal atom, relaxed, undid that and relaxed again, and kept any form that was over 0.04 eV lower with no O–O or metal–metal bond. A wider search can still find lower ones. A sputtered or ALD film isn't made so, and its structure may differ.", "known_errors": "At 30 sites of ten such defects in three compositions, r²SCAN's search was repeated with up to twice the starts and other random shakes. Of their 55 forms, 51 kept their energy within 0.05 eV. The other four differed by 0.3 to 0.5 eV (20 to 35% of r²SCAN's mean gap), two each way, so a search can miss a lower form. In cells four times as large, relaxed again in r²SCAN at the lower cutoff and with no new search, 55 formation energies moved by 0.13 eV, and 39 levels by 0.12 (root mean squares; both about 9% of that gap). Those of charged added O, of two holes and of two trapped electrons moved by up to 0.5. At the same structures, 16 r²SCAN levels differed in VASP by 0.04 eV, and 47 formation energies by 0.08 (root mean squares; 3 and 6% of that gap). From each method's conduction edge, 27 two-electron levels of added O, and of N, F or Cl in an O's place, lay on average 0.60 eV higher in r²SCAN than in the RPA with G₀W₀'s edge, and 0.42 higher in HSE06 (20 and 14% of G₀W₀'s gap). DD-PBE0's and HISS's differed from the RPA's by 2 and 4% of it (root mean squares).", "lab_check": "No energy or level of this defect in an amorphous film was compared with a measurement, so those and their trends with composition are unchecked. In crystals, the enthalpies of making Zn₃N₂, GaN and InN from their metals' oxides and N₂, with O₂ given off, were compared with measured ones, at 298 K and with r²SCAN's harmonic modes. HSE06's were 8% too low (0.39 eV for each N; a root mean square), which misses our bar of 0.2 eV, DD-PBE0's 8%, r²SCAN's 6% and HISS's 3%. HSE06's changes between metals were off by 22% of the measured changes, within our bar of 50%. In crystalline ZnO, the (0/−1) level's depth under the conduction edge was compared with a measured optical threshold. HSE06's was 45% too shallow (0.95 eV), which misses our bar of 0.3 eV, r²SCAN's 72%, DD-PBE0's 30% and HISS's 27%, though a threshold can overstate a level's depth. There HSE06 puts most of the neutral form's hole on N, as is observed. The level's change between oxides is unchecked. HSE06's gap of amorphous InGaZnO₄ is 21% under measured ones, and DD-PBE0's and HISS's are 8 to 9% over.", "cell": {"atoms": "In24 Ga24 Zn24 O96", "side_Å": 12.9, "film's_density_g/cm³": 5.88}, "site": "cell 7, site 75 (In3), an O that was chosen at random, apart from its cell's others", "that_O_in_the_perfect_film": {"its_metals_(and_how_many_O_each_has)": "In at 2.06 Å (5 O), In at 2.09 Å (6 O), In at 2.10 Å (6 O)", "Bader_charge_e": -1.28, "electron's_potential_energy_over_the_mean_at_O_eV": 0.42, "atoms_within_3.5_Å_of_it_xyz": "O 0.00 0.00 0.00; In 0.88 0.59 1.77; In -1.67 1.25 0.06; In 0.13 -1.90 -0.88; Zn 2.51 0.36 -1.15; O 2.71 0.41 0.89; O -0.65 2.31 1.66; O -2.73 -0.25 -1.04; O 2.10 -1.50 -1.53; O -2.39 -0.13 1.90; O 1.82 2.19 -1.25; O 0.12 -1.10 2.95; O -1.73 -2.64 -0.11; O -1.35 2.43 -1.62; O 1.20 -2.91 0.84; Ga -2.96 -1.58 0.74"}, "cell's_gap_eV": {"r²SCAN": 1.55, "HSE06": 2.64, "DD-PBE0": 3.58, "HISS": 3.56, "HSE06, relaxed": 2.7}, "calculated_static_permittivity_in_the_correction": 12.8, "charges": [{"charge": "+1", "starting_structures": "33, of which 3 shared their charge with a band, or had no bond to hold it", "it_is": "N bonded to an O", "bonds": ["O–N at 1.506 Å"], "its_anions": [{"atom": "O", "its_metals_(and_how_many_O_each_has)": "Ga at 1.87 Å (4 O), Zn at 2.03 Å (4 O)", "Bader_charge_e": -0.91}, {"atom": "N", "its_metals_(and_how_many_O_each_has)": "In at 2.16 Å (4 O), In at 2.19 Å (5 O), In at 2.22 Å (5 O)", "Bader_charge_e": -0.84}], "from_the_chosen_site_Å": 1.04, "film's_change": {"furthest_move": "O by 1.45 Å", "move_over_0.5_Å": "5 O, 1 Zn and 1 In", "bonds_broken": "1 In–O and 2 Zn–O", "bonds_made": "1 In–O and 2 Zn–O"}, "atoms_within_3.5_Å_xyz": "O 0.43 0.42 -0.46; N -0.43 -0.42 0.46; Ga -0.32 1.99 -1.15; Zn 2.24 -0.51 -0.36; In 0.39 -0.07 2.43; In -2.30 0.63 0.89; In -0.36 -2.51 -0.26; O 2.25 -0.20 1.57; O 1.65 -2.25 -0.88; O -2.02 2.08 -0.55; O -1.21 1.66 2.46; O -3.27 -0.84 -0.36; O 0.35 3.42 -0.11", "its_own_atoms'_wavenumbers_cm⁻¹": [800, 635, 554, 513, 308, 200], "highest_filled_Kohn–Sham_level,_where_it's_over_the_valence_edge_and_lies_at_the_defect,_from_the_conduction_edge_eV": {"r²SCAN": -1.36, "HSE06": -2.34, "DD-PBE0": -3.26, "HISS": -3.2, "HSE06, relaxed": -2.33}, "formation_energy_eV": {"r²SCAN": 5.74, "HSE06": 5.85, "DD-PBE0": 6.29, "HISS": 6.52, "HSE06, relaxed": 5.89}, "of_which_the_images'_correction_in_r²SCAN_eV": 0.11, "to_add_for_a_free_energy_eV": {"against": "1 bar of N₂ and 0.2 bar of O₂"}}, {"charge": "0", "starting_structures": "7, of which 1 shared their charge with a band, or had no bond to hold it", "its_anions": [{"atom": "N", "its_metals_(and_how_many_O_each_has)": "In at 2.10 Å (4 O), In at 2.13 Å (5 O), In at 2.14 Å (5 O)", "Bader_charge_e": -1.1, "spin": 0.81}], "atoms_with_at_least_0.1_of_the_hole's_spin": [{"atom": "N", "its_metals_(and_how_many_O_each_has)": "In at 2.10 Å (4 O), In at 2.13 Å (5 O), In at 2.14 Å (5 O)", "Bader_charge_e": -1.1, "spin": 0.81, "is_the_defect's_own_atom": true}], "from_the_chosen_site_Å": 0.07, "film's_change": {"furthest_move": "O by 0.11 Å"}, "atoms_within_3.5_Å_xyz": "N 0.00 0.00 0.00; In 0.94 0.64 1.76; In -1.65 1.33 0.02; In 0.20 -1.90 -0.95; Zn 2.60 0.36 -1.16; O -2.72 -0.22 -1.08; O 2.79 0.46 0.87; O -0.64 2.39 1.64; O -2.34 -0.10 1.87; O 1.79 2.16 -1.21; O 2.18 -1.49 -1.58; O -1.69 -2.61 -0.16; O 0.17 -1.08 2.94; O 1.26 -2.91 0.80; O -1.34 2.48 -1.68; Ga -2.92 -1.54 0.70", "formation_energy_eV": {"r²SCAN": 4.63, "HSE06": 4.66, "DD-PBE0": 4.66, "HISS": 4.73, "HSE06, relaxed": 4.66}}, {"charge": "−1", "starting_structures": "23", "it_is": "a nitride ion", "its_anions": [{"atom": "N", "its_metals_(and_how_many_O_each_has)": "In at 2.07 Å (4 O), In at 2.08 Å (5 O), In at 2.09 Å (5 O), Zn at 2.40 Å (4 O)", "Bader_charge_e": -1.5}], "from_the_chosen_site_Å": 0.24, "film's_change": {"furthest_move": "Zn by 0.79 Å", "move_over_0.5_Å": "1 Zn and 1 O", "bonds_broken": "2 Zn–O", "bonds_made": "3 Zn–O"}, "atoms_within_3.5_Å_xyz": "N 0.00 0.00 0.00; In 0.73 0.42 1.89; In -1.75 1.12 0.11; In -0.01 -1.96 -0.72; Zn 2.19 0.26 -0.95; O 2.64 0.42 1.07; O 2.01 -1.66 -1.37; O -0.86 2.22 1.84; O 1.77 2.18 -1.22; O -2.91 0.00 -1.37; O -1.50 2.34 -1.64; O -2.08 -2.53 -0.18; O -2.53 -0.29 2.12; O 1.05 -3.05 1.05; O -0.02 -1.24 3.19; Ga 0.25 3.00 -1.78", "its_own_atoms'_wavenumbers_cm⁻¹": [670, 592, 315], "highest_filled_Kohn–Sham_level,_where_it's_over_the_valence_edge_and_lies_at_the_defect,_from_the_conduction_edge_eV": {"r²SCAN": -0.43, "HSE06": -1.32, "DD-PBE0": -2.22, "HISS": -2.05, "HSE06, relaxed": -1.36}, "formation_energy_eV": {"r²SCAN": 4.51, "HSE06": 4.26, "DD-PBE0": 3.89, "HISS": 4.15, "HSE06, relaxed": 4.21}, "of_which_the_images'_correction_in_r²SCAN_eV": 0.11, "to_add_for_a_free_energy_eV": {"against": "1 bar of N₂ and 0.2 bar of O₂", "100 °C": -0.06}}], "between_the_charges'_forms_in_r²SCAN_Å": {"+1 and 0": 1.1, "+1 and −1": 0.8, "0 and −1": 0.3}, "levels_from_the_conduction_edge_eV": {"(+1/−1)": {"r²SCAN": -0.61, "HSE06": -0.8, "DD-PBE0": -1.2, "HISS": -1.19, "HSE06, relaxed": -0.84}, "(+1/0)": {"r²SCAN": -1.1, "HSE06": -1.19, "DD-PBE0": -1.63, "HISS": -1.79, "HSE06, relaxed": -1.24}, "(0/−1)": {"r²SCAN": -0.13, "HSE06": -0.4, "DD-PBE0": -0.77, "HISS": -0.58, "HSE06, relaxed": -0.44}}, "those_levels_over_the_valence_edge_eV": {"(+1/−1)": {"r²SCAN": 0.94, "HSE06": 1.84, "DD-PBE0": 2.38, "HISS": 2.37, "HSE06, relaxed": 1.86}, "(+1/0)": {"r²SCAN": 0.45, "HSE06": 1.45, "DD-PBE0": 1.95, "HISS": 1.77, "HSE06, relaxed": 1.46}, "(0/−1)": {"r²SCAN": 1.43, "HSE06": 2.24, "DD-PBE0": 2.81, "HISS": 2.98, "HSE06, relaxed": 2.26}}, "correlation_energy_U,_the_second_electron's_level_less_the_first's_eV": {"r²SCAN": 0.98, "HSE06": 0.79, "DD-PBE0": 0.86, "HISS": 1.21, "HSE06, relaxed": 0.8}, "stablest_of_these_charges_at_the_conduction_edge,_before_any_hop": {"r²SCAN": "−1", "HSE06": "−1", "DD-PBE0": "−1", "HISS": "−1", "HSE06, relaxed": "−1"}, "those_methods_agree_on_it": true, "formation_energy_of_this_site's_bare_vacancy,_before_any_settling_elsewhere,_by_charge_eV": {"+2": {"r²SCAN": 3.92, "HSE06": 4.17, "DD-PBE0": 5.04, "HISS": 5.35, "HSE06, relaxed": 4.23}, "0": {"r²SCAN": 3.6, "HSE06": 3.36, "DD-PBE0": 3.43, "HISS": 3.83, "HSE06, relaxed": 3.35}}, "energy_of_filling_it_from_½N₂,_with_electrons_at_the_conduction_edge_eV": {"from charge 0 to −1": {"r²SCAN": 0.9, "HSE06": 0.89, "DD-PBE0": 0.47, "HISS": 0.32, "HSE06, relaxed": 0.86}, "from charge +2 to −1": {"r²SCAN": 0.58, "HSE06": 0.08, "DD-PBE0": -1.15, "HISS": -1.21, "HSE06, relaxed": -0.01}}, "note_on_the_runs": "A run of rough relaxations has up to four, with the time of all and the steps of the longest.", "run_times": ["rough r²SCAN relaxations of a search, in our DFT code, 38 runs (168 atoms): 85 to 1,570 s each on 4 vCPUs (AMD EPYC, Intel Xeon).", "relaxations with a learned potential, and not DFT, 2 runs (168 atoms): 7 to 8 s each on one shared H100.", "r²SCAN relaxation and single point, in our DFT code, 4 runs (168 atoms): 175 to 590 s each on 8 vCPUs (AMD EPYC, Intel Xeon).", "single points in HSE06, DD-PBE0, HISS, with the search for lower states, in our DFT code, 3 runs (168 atoms): 53 to 96 s each on one H100.", "HSE06 relaxation and single point, in our DFT code, 3 runs (168 atoms): 27 to 51 s each on one H100.", "r²SCAN force constants by finite differences, in our DFT code, 3 runs (168 atoms): 209 to 940 s each on 8 vCPUs (AMD EPYC, Intel Xeon).", "the molecule N₂ in each method, with its modes, in our DFT code (2 atoms): 189 s on 8 vCPUs (AMD EPYC).", "the molecule O₂ in each method, in our DFT code (2 atoms): 256 s on 8 vCPUs (AMD EPYC).", "rough r²SCAN relaxations of a search, in our DFT code (168 atoms): 84 s on 8 vCPUs (AMD EPYC).", "single points in HSE06, DD-PBE0, HISS, with the search for lower states, in our DFT code (168 atoms): 48 s on one H200.", "HSE06 relaxation and single point, in our DFT code (168 atoms): 33 s on one H200.", "single points in r²SCAN, HSE06, DD-PBE0, HISS, with the search for lower states, in our DFT code (168 atoms): 124 s on one H200.", "single points in HSE06, with the search for lower states, in our DFT code (168 atoms): 36 s on one H200."]}